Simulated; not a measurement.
{"formula": "Rb3Au3Sb2", "space_group": "R-3m", "property": "large polarons", "method": {"name": "r²SCAN+rVV10, by Fröhlich's model and Feynman's solution of it, from the band masses, the Born charges and the vibrations at Γ, with the response to a field in r²SCAN", "program": "dft", "known_error": "In our tests on six simple semiconductors and halides, the electrons' coupling lay within 20% of the value that follows from measurements in five (listed by Devreese, arXiv:cond-mat/0004497) and was half of it in CuCl (whose measured phonon we took from memory), and holes, edges of d or f bands and compounds of Pb, Bi or Po weren't tested."}, "notes": ["Spin–orbit coupling is left out. Where an edge is made of the levels of Au or Sb, other than s levels, it can change that carrier's mass severalfold, and the other values change with the mass.", "Masses are in electron masses, at the polar phonons' energy from each band edge, and α is the Fröhlich coupling. The model leaves out short-range forces, which can trap a carrier whatever its α.", "Here k is in the reciprocal vectors of the cell that is given.", "The remaining notes are on the crystal's structure and ground state.", "The gap in r²SCAN+rVV10 is typically 20 to 30% too narrow, by our tests."], "caution": "Some of these results are doubtful; see the notes after them.", "values": {"electron_frohlich_coupling": null, "electron_polaron_binding_meV": null, "electron_polaron_mass_m_e": null, "hole_frohlich_coupling": null, "hole_polaron_binding_meV": null, "hole_polaron_mass_m_e": null, "mean_longitudinal_polar_phonon_meV": null}, "structure": {"cell": {"a": 6.406, "c": 21.78}, "sites": [["Rb", "3a", 0, 0, 0], ["Rb", "6c", 0, 0, 0.4198], ["Au", "9d", 0.5, 0, 0.5], ["Sb", "6c", 0, 0, 0.255]], "relaxed_in": "r²SCAN+rVV10", "starting_structure": "a measured one from the Crystallography Open Database"}, "ground_state": {"method": "r²SCAN+rVV10", "program": "dft", "energy_above_hull_meV_per_atom": 0, "magnetic_order": "none"}, "notes_on_the_results": {"notes": ["A polar vibration is so soft that the coupling depends on small errors in the forces. The lowest polar one lies at 30 cm⁻¹, and its kinetic energy is 98% Au. Adding (2.5 meV)² to the square of each vibration's energy changes the coupling by more than our limit of 8%.", "ε∞ is 8.05 and ε₀ is 13.5, and 1/ε∞ − 1/ε₀, as a mean over directions, is 0.0503. The longitudinal polar modes that screen most lie between 5 and 20 meV. One mean stands for them only roughly. Of all this, only ε∞ counts as a value.", "Electrons, at the zone-boundary point k = (0, 0, 1.5): the conductivity mass is 0.29, and α uses ⟨√m⟩² = 0.33. Summed over the polar modes, α is 1.27, and with a mean phonon of 9 meV the length √(ħ/2mω) is 36.4 Å. The polaron is bound by 11.1 meV, and its mass is 0.37. With the band's anisotropy, the coupling is taken to add to the polaron's mass as α = 1.41 would in a round band. By direction and band, the masses run from about 0.20 to 1.3 or more, so one mass stands for them only roughly. None of these numbers for the electrons counts as a value, since they rest on that soft vibration.", "Holes, at a point near k = (0.14, 0.43, 1): the conductivity mass is 0.47, and α uses ⟨√m⟩² = 0.67. Summed over the polar modes, α is 1.61, and with a mean phonon of 9 meV the length √(ħ/2mω) is 25.5 Å. The polaron is bound by 14.4 meV, and its mass is 0.75. With the band's anisotropy, the coupling is taken to add to the polaron's mass as α = 2.36 would in a round band. By direction and band, the masses run from about 0.20 to 2.5 or more, so one mass stands for them only roughly. None of these numbers for the holes counts as a value, since they rest on that soft vibration.", "With so narrow a calculated gap, ε∞ and a light band's mass can be far off, and the polarons' values with them."]}, "run_times": {"this_property": ["r²SCAN+rVV10 finite-difference Γ-point phonons with their ground state (8 atoms, 108 k-points): 31 s on 16 vCPUs (AMD EPYC).", "r²SCAN DFPT permittivity and Born charges with their ground state (8 atoms, 108 k-points, 256-point k-mesh for the density and further k-points of its own for the field's response): 46 s on 16 vCPUs (AMD EPYC).", "r²SCAN+rVV10 single point with band energies, 4 runs (8 atoms, 50 k-points): from 9 s (bands at 1 k-point) to 22 s (bands at 56 k-points) on 4 vCPUs (AMD EPYC), summing to 52 s.", "r²SCAN+rVV10 single point with band energies (8 atoms, 50 k-points, bands at 196 k-points): 8 s on 16 vCPUs (AMD EPYC).", "Together these used 26 vCPU-minutes."]}}